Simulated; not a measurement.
{"material": "amorphous Si₈₄Sr₁₆ oxynitride with 74% N", "nominal_atomic_percent": {"N": 42.42, "O": 14.9, "Si": 35.85, "Sr": 6.83}, "how_its_cells_were_made": "The learned potential PET-MAD-S 1.6 cooled 6 melts of about 102 atoms (starting temperature 4000 to 4300 K) at 88 to 94 K/ps, with its pressure corrected to DFT's, to 45% of their starting temperature, and then to 300 K in a few ps. VASP, in r²SCAN+rVV10 without spin, then relaxed each glass's atoms and volume at 0 K. Springs kept the hot anions from pairing. So fast a quench leaves more disorder than a real glass has, and the composition may really crystallise or unmix.", "cells": 6, "density": {"method": "The volume that VASP's r²SCAN+rVV10 gave after the learned potential's quench.", "known_error": "It was 4% from the measured density (root mean square) in 45 oxide glasses and dense films.", "g_per_cm3": 3.18}, "thermal_conductivity": {"method": "Calculated by the harmonic theory of Allen and Feldman, in r²SCAN+rVV10 without spin, by our plane-wave PAW DFT code. That relaxed each cell's atoms again at its volume, to 0.003 eV/Å, and found its force constants by perturbation theory, at 500 eV and Γ. They were interpolated to 4×4×4 wavevectors, with the long-ranged forces of the Born charges. Those forces are left out in cell 6, where the filled and empty levels at that k-point, which may be a defect's, lie within 0.5 eV, and the levels there are smeared by 0.05 eV. A mode's diffusivity sums its couplings to the others by the heat flux, and we gave that sum's delta function a Gaussian's standard deviation of 1.5 to 1.6 meV, which is four spacings of the lower half of the modes. The modes have Bose–Einstein statistics, and the structure is frozen at every temperature. Anharmonicity, the long free paths of sound waves, any electrons' heat and a film's interfaces are left out.", "known_error": "It usually reads low, and it failed its check on films. For about 55 bulk oxide glasses at room temperature, it gave a median 0.8 of the measured value, and 0.65 to 1.1 for eight in ten. About a quarter of those were measured as diffusivities, which we multiplied by our own heat capacities. For 19 oxide and nitride films the median was 0.8 too, but that range was 0.5 to 1.6, and it predicted the changes between one laboratory's films no better than assuming none. In–Zn and In–Ga–Zn oxides read 0.45 to 0.75, and no oxide of Hf or Zr could be checked. Other temperatures are nearly unchecked, and the cold values can be much lower still, as Si₃N₄'s was at 100 K.", "numerical_tests": "In tests on three to fourteen oxide cells each, other k-points, a higher cutoff or HSE06 moved the value at 300 K by under 2%. Twice the atoms moved Al₂O₃'s by 2%, and SiO₂'s by −1 ± 8%. VASP's force constants, with our own sum, agreed within 3% in two cells.", "at_300_k_w_per_m_k": 0.946, "its_standard_error_over_the_cells": 0.01, "by_cell_at_300_k_w_per_m_k": {"1": 0.967, "2": 0.925, "3": 0.992, "4": 0.973, "5": 0.912, "6": 0.904}, "thermal_diffusivity_at_300_k_mm2_per_s": 0.488, "by_temperature_w_per_m_k": {"100 K": 0.376, "150 K": 0.583, "200 K": 0.74, "250 K": 0.857, "300 K": 0.946, "400 K": 1.06, "500 K": 1.14, "600 K": 1.18}}, "minimum_thermal_conductivity": {"method": "Cahill and Pohl's formula, for comparison, with the speeds of sound from Voigt's averages of VASP's r²SCAN+rVV10 elastic constants. For those a learned potential proposed how the ions follow a strain.", "known_error": "For about 75 oxides and nitrides, the value at 300 K was a median 1.0 times the measured one, and 0.7 to 1.6 for eight in ten. Such cells' Young's moduli average about a fifth under the measured ones, so the speeds are probably a tenth low.", "longitudinal_and_transverse_speeds_km_per_s": [7.59, 4.36], "at_300_k_w_per_m_k": 1.3, "at_high_temperature_w_per_m_k": 1.7}, "thermodynamics": {"method": "Our harmonic sums over the same r²SCAN+rVV10 modes of our DFT code, at constant volume.", "known_error": "They weren't checked against measurements. They leave out anharmonicity, expansion, the glass transition and the configurational entropy.", "heat_capacity_j_per_g_k": {"100 K": 0.195, "150 K": 0.32, "200 K": 0.432, "250 K": 0.528, "300 K": 0.609, "400 K": 0.73, "500 K": 0.81, "600 K": 0.863}, "vibrational_entropy_at_300_k_j_per_k_and_mole_of_atoms": 13.2, "zero_point_energy_mev_per_atom": 102.0}, "vibrations": {"method": "Our sums over the same harmonic r²SCAN+rVV10 modes and Allen–Feldman diffusivities of our DFT code, with the cells pooled. A participation ratio is 1 where all atoms share a mode's energy equally.", "known_error": "They weren't checked against measurements. In four cells of various glasses, VASP's wavenumbers agreed within about 5 cm⁻¹ (root mean square). So small a cell describes the lowest band poorly, and overstates a localised mode's participation ratio.", "columns": ["per cent of the modes", "their mean diffusivity in mm²/s", "per cent of the conductivity at 300 K", "their mean participation ratio at Γ", "per cent of the infrared intensity at Γ, by the Born charges of cells 1, 2, 3, 4 and 5"], "by_wavenumber_per_cm": {"0 to 100": [4.8, 0.644, 10.5, 0.07, 0.6], "100 to 200": [10.4, 0.611, 21.0, 0.31, 1.4], "200 to 300": [11.4, 0.62, 21.5, 0.47, 1.2], "300 to 400": [12.9, 0.558, 19.7, 0.47, 3.3], "400 to 500": [11.6, 0.466, 12.9, 0.46, 6.1], "500 to 600": [7.5, 0.345, 5.2, 0.4, 5.6], "600 to 700": [7.6, 0.272, 3.4, 0.32, 6.1], "700 to 800": [8.0, 0.197, 2.0, 0.27, 14.7], "800 to 900": [8.1, 0.199, 1.6, 0.24, 22.7], "900 to 1000": [7.6, 0.193, 1.1, 0.18, 19.3], "1000 to 1100": [5.8, 0.23, 0.8, 0.16, 12.0], "1100 to 1200": [3.2, 0.155, 0.2, 0.08, 4.7], "1200 to 1300": [1.1, 0.063, 0.0, 0.03, 2.1], "1300 to 1400": [0.1, 0.021, 0.0, 0.02, 0.2]}}, "dielectric_response": {"method": "Perturbation theory in r²SCAN+rVV10 by our DFT code, on a shifted 2×2×2 mesh, with the ions' part from the harmonic modes at Γ. One soft mode can dominate that part in a cell, so these are medians over cells 1, 2, 3, 4 and 5.", "known_error": "These weren't themselves checked against measurements. In 356 oxide cells both constants were a median 2% above those of a method in VASP, whose static constant erred by about 25% against measured oxides. That one was 1.6 to 1.8 times too high for five of nine films with much La or Zr, and only 0.4 to 0.6 of the four highest measured constants, those of Nb₂O₅, SrTa₂O₆, LaLuO₃ and a bismuth borate.", "electronic_dielectric_constant": 3.59, "static_dielectric_constant": 9.38, "mean_born_charges_e": {"N": -2.32, "O": -2.0, "Si": 3.1, "Sr": 2.54}}, "run_times": ["r²SCAN+rVV10 relaxation, perturbation theory with a field and Allen–Feldman sums in our DFT code, 5 runs (101 to 103 atoms): 351 to 573 s each on 16 vCPUs (AMD EPYC).", "r²SCAN+rVV10 relaxation, perturbation theory and Allen–Feldman sums in our DFT code (101 atoms): 454 s on 16 vCPUs (AMD EPYC)."]}